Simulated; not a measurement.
{"formula": "KScCrCl6", "space_group": "C2/c", "property": "band gap", "method": {"name": "HSE06, without phonons or spin–orbit coupling", "program": "dft", "known_error": "In our tests on 44 magnetic insulators of 3d metals, HSE06 missed the measured gap, mostly an edge of absorption, by 0.7 eV on average, and was usually too wide."}, "notes": ["The least direct gap is taken within one spin.", "HSE06's band edges were sought on its k-mesh, at points where the ground state's bands lie at or near their edges, and where its own levels pointed to a narrower gap. So a place that symmetry doesn't fix is usually taken from those bands, and is only rough.", "Excitations within a partly filled d shell can absorb light far below this gap.", "Coordinates of k are in the reciprocal axes of the conventional cell.", "The remaining notes are on the crystal's structure and ground state.", "r²SCAN+U+rVV10 can choose the wrong magnetic order, or give one to a crystal that really has none.", "With a U, an order of the d orbitals can distort a crystal far more than it really does."], "caution": "The crystal's structure or ground state is in some doubt; see the notes after the results.", "structure": {"cell": {"a": 6.661, "b": 10.948, "c": 13.462, "beta": 92.56}, "sites": [["K", "4a", 0, 0, 0], ["Sc", "4e", 0, 0.3362, 0.25], ["Cr", "4e", 0, 0.6744, 0.25], ["Cl", "8f", 0.1251, 0.4869, 0.8569], ["Cl", "8f", 0.1711, 0.196, 0.3647], ["Cl", "8f", 0.1847, 0.1728, 0.8477]], "relaxed_in": "r²SCAN+U+rVV10 (U = 1 eV on Cr)", "starting_structure": "a calculated one from the Alexandria database"}, "values": {"band_gap_eV": 3.22, "gap_type": "indirect", "valence_top_at": "Γ", "conduction_bottom_at": "zone-boundary point k = (0.5, 0.5, 0)", "least_direct_gap_eV": 3.26, "least_direct_gap_at": "near k = (0.23, 0.61, 0.42)", "sizes_of_the_largest_moments_within_atomic_spheres_μB": {"Cr": 3.46}}, "ground_state": {"method": "r²SCAN+U+rVV10", "program": "dft", "energy_above_hull_meV_per_atom": 14, "band_gap_eV": 1.55, "magnetic_order": "ferromagnetic", "kind_of_order_is_decided_in_this_method": false}, "notes_on_the_results": {"notes": ["Both edges belong to the majority spin.", "The remaining notes are on the crystal's structure and ground state.", "The crystal's relaxation began in space group P-31c with 18 atoms in the primitive cell, and didn't keep that symmetry.", "The magnetic order is undecided, since the lowest states are too close to rank with confidence."]}, "run_times": {"this_property": ["HSE06 single point with band energies (18 atoms, 24 k-points, bands at 5 k-points, spin-polarised): 42 s on 32 vCPUs (Intel Xeon)."]}}